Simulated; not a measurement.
{"formula": "SrRu3O12", "space_group": "R3c", "property": "magnetic moments under pressure", "method": {"name": "r²SCAN, from cells of slightly less and more volume with the shape and atoms relaxed, at 0 K", "program": "dft", "known_error": "In our tests of r²SCAN on three strongly magnetic metals, the net moment's fall with pressure was within 12% of the measured one in two of them, but three times too small in YFe₂, and in 29 crystals whose d ln m/d ln V was 1 or more, another meta-GGA found no magnetic order in half, and typically differed by a factor of two in the rest."}, "notes": ["The remaining notes are on the crystal's structure and ground state.", "Without a U, r²SCAN can turn an insulating oxide or halide with moments into a metal.", "r²SCAN can give a metal moments that are too large, or that the real one lacks, and can choose the wrong order."], "caution": "Some of these results are doubtful; see the notes after them.", "structure": {"cell": {"a": 8.785, "c": 28.5}, "sites": [["Sr", "6a", 0, 0, 0], ["Ru", "18b", 0.0139, 0.3632, 0.2738], ["O", "18b", 0.0176, 0.4733, 0.3241], ["O", "18b", 0.0773, 0.2325, 0.5619], ["O", "18b", 0.0867, 0.5354, 0.9501], ["O", "18b", 0.0962, 0.5402, 0.5977]], "relaxed_in": "r²SCAN", "starting_structure": "a calculated one from the Alexandria database"}, "values": {"log_moment_slope_with_log_volume": 0.03, "hydrostatic_bulk_modulus_GPa": 12.0}, "ground_state": {"method": "r²SCAN", "program": "dft", "energy_above_hull_meV_per_atom": 127, "magnetic_order": "ferromagnetic", "kind_of_order_is_decided_in_this_method": false}, "notes_on_the_results": {"notes": ["With 2% less and more volume (steps of 0.02 in ln V), and the shape and atoms relaxed, in the same magnetic order, the pressure changes by +0.27 and −0.21 GPa, which is a bulk modulus of 12.0 GPa. Each 1% of volume changes a by 0.39% and c by 0.22%.", "The integral of the spin density's size, which is 0.14 μB per atom, changes by −0.07% when squeezed and by +0.05% when stretched, so d ln m/d ln V is 0.03. The net moment doesn't change.", "Its elastic constants didn't settle whether the structure is mechanically stable, and these results are for it with its symmetry kept.", "The remaining notes are on the crystal's structure and ground state.", "The magnetic order is undecided, since the lowest states are too close to rank with confidence.", "The ground state's Fermi level lies about 0.2 eV above a gap of about 2.5 eV, with 4 electrons between them for every 32 atoms."]}, "run_times": {"this_property": ["r²SCAN relaxation in a fixed cell, 7 runs (32 atoms, 196 k-points, spin-polarised): from 2.5 min (4 steps) to 7.3 min (6 steps) on 16 vCPUs (AMD EPYC), summing to 28 min."]}}